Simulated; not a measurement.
{"subject": "Segregation of S in place of Cu to the (101)[010] symmetric tilt boundary of CuAl2 (θ phase)", "series": ["Guests in place of Cu at the (101)[010] symmetric tilt boundary of CuAl2 (θ phase), in which the guest changes", "S in place of Cu at the grain boundaries of CuAl2 (θ phase), in which the boundary changes"], "method": "Plane-wave PAW r²SCAN, at a cutoff of 450 eV, with no spin–orbit coupling, zero-point energy or entropy. The periodic cell has 168 sites and one guest for every 0.92 nm² of the boundary, 9.8 Å from its images. Its size is fixed, and its second boundary, whose atoms are held, is 13.3 Å away. The learned potential PET-MAD proposed forms at the boundary from 24 starts. r²SCAN relaxed 7 of those forms, mostly the likeliest to be lowest. The perfect crystal, in a cell of 96 sites, was searched likewise. Throughout, the perfect crystal included, the guest replaces one Cu atom. It may prefer another sort of site, which isn't compared here. A guest beside a vacancy wasn't tried, and a large one may lie lower there. Relaxations ran to 0.015 eV/Å, looser than the program's default, on 4 k-points with a Gaussian smearing of 0.25 eV. Each energy is a single point on 23 k-points, at a smearing of 0.15 eV, with a search for lower electronic states, extrapolated to no smearing. In those the program solves a few k-points and interpolates to the rest, which isn't its default, and the search's trials take a coarser mesh. The other cells' meshes are about as dense. The other methods are such single points on r²SCAN's lowest structures, scaled to their own volume of CuAl2: PBEsol (360 eV, lengths × 1.0011) and RPBE (360 eV, lengths × 1.0199). Neighbours are an element's atoms up to 1.25 times as far as its nearest. A Bader charge is left out where the program warned that the basins are ill-defined. A segregation energy is a form's energy less that of the guest's lowest form in the perfect crystal, so a negative one means that the boundary binds it. Whether the guest would dissolve or precipitate isn't tested.", "known_errors": "In our tests on 6 cases in conducting compounds, twice the area moved the lowest segregation energy by 0.03 eV on average (3% of the mean size, and at most 0.05 eV), and the change in the work of separation by 0.02 eV on average (2% of the mean size, and at most 0.03 eV). Harder searches on other potentials found a form over 0.05 eV lower, in the bulk or at the boundary, in 1 of 20 random cases, and on the faces in 1 of 20. The wider cells were of NiAl, RuAl and TiN, the searches were in those, ZrN and TaN, and neither had a silicide or an antisite.", "lab_check": "Too few measurements could be compared to pass or fail our segregation energies in conducting compounds. Against the only one, a loosely measured free energy in NiAl, r²SCAN bound the guest too strongly, by 438% of the measured size.", "clean_boundary": {"method": "r²SCAN", "crystal": "θ phase", "disorientation_deg": 77.37, "energy_J_m2": 0.232, "excess_volume_A": 0.16, "work_of_separation_J_m2": 2.21, "roomiest_hole_radius_A": 1.97, "roomiest_hole_radius_in_the_bulk_A": 1.85, "repeat_in_coincidence_cells": 1, "found_by": "A search of 2,770 trials on interatomic potentials, ranked by the learned PET-MAD, varied the grains' slide, the boundary's number of atoms and its repeat, at the crystal's composition. r²SCAN relaxed the lowest candidates, and this is the lowest of those that ended soundly, or the simplest that ties with it. Another form lies within 3% of its energy."}, "in_the_perfect_crystal": [{"form": "off its site, with one Cu site left empty 2.8 Å away", "r²SCAN": {"site_without_the_guest": {"neighbours": "2 Cu at a mean 2.40 Å and 8 Al at a mean 2.56 Å", "Voronoi_volume_A3": 12.1}, "guest_off_that_site_A": 2.8, "guest_to_neighbours_A": {"Al": [2.24, 2.24, 2.31, 2.31]}, "guest_Voronoi_volume_A3": 15.3, "largest_move_of_the_host_A": 0.62}}], "at_the_boundary": [{"form": "off its site, 1.7 Å from the plane, with one Cu site left empty 2.6 Å away", "such_places_per_nm2": 8.67, "r²SCAN": {"site_without_the_guest": {"neighbours": "8 Al at a mean 2.57 Å and 2 Cu at a mean 2.45 Å", "Voronoi_volume_A3": 12.4}, "guest_off_that_site_A": 2.56, "guest_to_neighbours_A": {"Al": [2.28, 2.32, 2.41, 2.41], "Cu": [2.88, 3.3, 3.47, 3.53]}, "guest_Voronoi_volume_A3": 16.1, "largest_move_of_the_host_A": 0.67, "segregation_energy_eV": -0.55}}, {"form": "off its site, 1.4 Å from the plane, with one Cu site left empty 2.4 Å away", "such_places_per_nm2": 4.34, "r²SCAN": {"site_without_the_guest": {"neighbours": "8 Al at a mean 2.57 Å and 2 Cu at a mean 2.49 Å", "Voronoi_volume_A3": 12.6}, "guest_off_that_site_A": 2.41, "guest_to_neighbours_A": {"Al": [2.28, 2.38, 2.43, 2.43], "Cu": [2.9, 3.4, 3.59, 3.6]}, "guest_Voronoi_volume_A3": 16.4, "largest_move_of_the_host_A": 0.79, "guest_Bader_charge_e": -1.82, "segregation_energy_eV": -0.53}}], "lowest_form": {"segregation_energy_eV": {"r²SCAN": -0.55, "PBEsol": -0.61, "RPBE": -0.52}, "agreement": "The methods agree on the sign. In r²SCAN, PBEsol and RPBE the boundary binds the guest. They span 0.09 eV, or 15% of the largest."}, "cohesion": {"method": "The cell is parted at the weakest cut that was found for the clean boundary (others may be as weak) by 13 Å of vacuum, with a dipole correction, and relaxed. The change in the work of separation is the guest's energy on the faces less that in its lowest form at the boundary (Rice and Wang's measure), so a positive one strengthens it and a negative one embrittles it. This is ideal brittle parting, with no plasticity, and it matters only as far as the guest gathers there. r²SCAN relaxed 5 of the potential's forms on the faces.", "lab_check": "Too few measurements could be compared to pass or fail our changes to cohesion in conducting compounds. r²SCAN had the right sign for 0 of 2 guests that mechanical tests find to strengthen NiAl's boundaries, or for 2 of 2 with the guest left where the cut finds it. No other compound was checked.", "with_the_guest_in_its_lowest_form_on_or_just_under_either_face": {"form": "1.4 Å beyond the outermost plane of a face that ends in Al and Cu, with one Cu site left empty 2.3 Å away", "r²SCAN": {"site_without_the_guest": {"neighbours": "6 Al at a mean 2.52 Å and 1 Cu at a mean 2.48 Å"}, "guest_off_that_site_A": 2.3, "guest_to_neighbours_A": {"Al": [2.21, 2.27]}, "largest_move_of_the_host_A": 0.4, "guest_Bader_charge_e": -1.5, "change_in_work_function_eV": 0.34, "segregation_energy_eV": -2.44}, "change_in_work_of_separation_eV_per_guest": {"r²SCAN": -1.89, "PBEsol": -1.7, "RPBE": -1.69}, "at_this_coverage": {"r²SCAN": {"J_m2": -0.33, "percent_of_the_clean_work": -14.9}}, "agreement": "The methods agree on the sign. In r²SCAN, PBEsol and RPBE it lowers the work of separation of the boundary. They span 0.20 eV, or 11% of the largest."}, "with_the_guest_left_where_that_cut_finds_it": {"form": "0.5 Å beyond the outermost plane of a face that ends in Al and Cu, with one Cu site left empty 2.6 Å away", "r²SCAN": {"site_without_the_guest": {"neighbours": "6 Al at a mean 2.52 Å and 1 Cu at a mean 2.48 Å"}, "guest_off_that_site_A": 2.61, "guest_to_neighbours_A": {"Al": [2.33, 2.34, 2.38]}, "largest_move_of_the_host_A": 0.54, "guest_Bader_charge_e": -1.63, "change_in_work_function_eV": -0.13, "segregation_energy_eV": -2.07}, "change_in_work_of_separation_eV_per_guest": {"r²SCAN": -1.52, "PBEsol": -1.46, "RPBE": -1.3}, "at_this_coverage": {"r²SCAN": {"J_m2": -0.26, "percent_of_the_clean_work": -11.9}}, "agreement": "The methods agree on the sign. In r²SCAN, PBEsol and RPBE it lowers the work of this parting, which isn't the easiest. They span 0.22 eV, or 14% of the largest."}}, "structure": {"about": "The lowest form at the boundary, relaxed in r²SCAN, in Å, from the guest outwards. The boundary is normal to z.", "cell": [[9.002, -3.842, 0.0], [6.001, 7.685, 0.0], [0.0, 0.0, 26.559]], "atoms": "S 0.00 0.00 0.00; Al -0.93 0.31 -2.06; Al 1.55 -1.61 -0.61; Al 1.62 1.78 0.06; Al -0.50 0.11 2.36; Cu 0.44 -2.23 1.76; Al -1.78 -2.53 0.10; Al -1.72 2.57 -0.57; Cu 0.42 2.47 -2.15; Al 2.67 -0.98 1.75; Cu -2.51 1.65 1.74; Al -0.46 3.01 1.76; Cu 3.52 0.10 -0.23; Cu -2.58 -1.45 -2.10; Al 2.51 0.94 -2.50; Cu 0.49 -3.76 -0.24; Al -3.40 -0.74 1.57; Al -0.53 -2.91 -2.47; Cu 0.46 3.96 -0.24; Al 1.47 1.62 3.36; Cu 0.44 0.91 -4.00; Al 1.38 -1.44 -3.66; Cu 3.44 1.61 1.74; Cu 3.47 -1.44 -2.11; Al -1.63 -2.32 3.30; Al -3.55 0.87 -2.48; Cu -2.56 0.11 3.69; Al 1.33 -1.41 4.08; Al -4.39 1.57 0.09; Al -1.63 2.44 -3.70; Al -1.66 -0.63 -4.45; Al -4.61 -1.45 -0.65; Al 2.40 -3.80 1.89; Al 2.52 -3.84 -1.85; Al 2.38 3.90 1.93; Al 2.47 3.91 -1.84; Al -0.50 -4.70 1.73; Al 4.38 2.41 -0.67; Al -1.65 2.45 4.12; Cu 3.50 0.10 3.72; Al -0.54 0.09 5.27; Cu 0.47 -3.76 3.72; Al -0.53 4.78 -2.48; Cu 0.47 4.00 3.73; Cu -2.58 -2.94 -4.03; Al 1.38 3.25 -4.38; Al -1.57 5.44 0.15; Cu 0.44 -5.25 -2.14; Al 5.44 0.07 1.76; Al 5.46 0.13 -1.82; Al -4.57 1.55 3.35; Cu 0.43 -0.59 -5.88; Cu 3.43 -2.92 -4.02; Al -4.61 -1.44 -3.68; Cu 0.44 2.43 5.56; Al 2.47 0.89 -5.54; Cu -5.53 -2.17 1.71; Al 4.40 -0.59 -4.34; Al 4.40 2.42 -3.68; Al -4.61 -1.40 3.99; Cu -2.57 -1.42 5.54; Al -0.53 -2.94 -5.56; Al 1.38 -4.42 -4.35; Al 4.34 2.43 4.09; Al 2.48 0.92 5.92; Al -0.53 1.76 -6.22; Al -1.60 5.40 3.32; Al -0.53 -2.91 5.90; Al -3.55 0.93 -5.55; Cu 3.43 -1.43 5.56; Al 2.50 -3.78 5.22; Al -3.52 0.92 5.93; Al 2.47 3.94 5.23; Al 2.47 -2.08 -6.21; Cu -2.58 3.26 -5.89; Al -0.53 4.76 -5.55; Al 1.39 -1.42 7.10; Al -3.54 -2.10 -6.24; Cu 0.43 0.93 7.44; Cu 3.42 3.24 -5.89; Al 5.47 0.08 5.26; Al -1.62 -0.59 -7.41; Al -0.52 4.78 5.93; Cu 6.44 0.92 -4.01; Al -1.61 2.43 7.10; Cu 0.44 -5.27 5.57; Al -1.62 -0.58 7.77; Cu 0.42 -2.08 -7.77; Cu -5.58 -0.59 -5.89; Al 1.39 0.25 -8.07; Al 1.38 3.25 -7.41; Cu -2.58 1.76 -7.77; Cu -2.57 -2.91 7.42; Al 5.47 1.76 -6.22; Al 1.38 3.28 7.77; Al -4.61 -1.42 7.09; Al 4.37 -0.59 -7.40; Cu 3.42 1.76 -7.77; Cu 3.43 -2.92 7.43; Al 4.39 2.42 7.10; Al 1.38 -4.43 -7.41; Al 4.39 -0.58 7.78; Al -1.61 -3.60 -8.08; Al 1.39 -4.42 7.78; Al -1.62 4.10 -8.08; Al -4.62 0.26 -8.08; Cu 0.43 -0.58 9.30; Al 2.47 0.92 8.96; Al -0.48 1.76 -9.21; Al -0.53 -2.92 8.95; Al -3.53 0.91 8.96; Al 2.52 -2.08 -9.21; Cu -5.58 -2.08 -7.77; Al -0.53 1.76 9.64; Cu 6.42 0.93 7.44; Cu -2.62 0.23 -9.62; Al -3.48 -2.09 -9.21; Al -0.52 -1.22 -10.01; Al 2.47 -2.08 9.64; Al -0.53 4.76 8.96; Cu -2.57 3.26 9.31; Cu 3.39 0.23 -9.62; Cu 0.39 -3.62 -9.62; Cu 3.42 3.26 9.30; Cu 0.39 4.07 -9.62; Al -3.53 -2.07 9.63; Al 2.49 2.62 -10.01; Cu -5.58 -0.58 9.31; Al 5.52 1.76 -9.22; Al -3.52 2.62 -10.01; Al -1.62 -0.58 10.82; Al 5.47 1.76 9.64; Cu 0.42 -2.08 11.18; Al 1.38 3.26 10.82; Al 1.38 0.26 11.49; Cu -2.58 1.76 11.18; Al 1.50 0.27 -11.57; Al 4.38 -0.58 10.82; Al -1.58 1.14 -11.57; Al 1.38 -4.43 10.82; Cu 3.42 1.76 11.18; Cu 0.46 2.53 -11.57; Cu -2.54 -1.31 -11.57; Al 1.43 -2.70 -11.57; Al -6.52 -1.22 -10.01; Al -1.62 -3.59 11.49; Cu 3.46 -1.31 -11.57; Al -1.50 -3.57 -11.57; Al -1.62 4.10 11.50; Al -1.50 4.11 -11.57; Al -4.62 0.26 11.49; Al -4.50 0.27 -11.57; Al 4.43 1.14 -11.57; Cu -5.58 -2.08 11.19; Cu 0.46 -5.16 -11.57; Al -4.58 -2.70 -11.57; Al -0.48 1.76 12.63; Al 2.52 -2.08 12.63; Al -0.52 -1.22 -13.14; Al -3.48 -2.08 12.63; Cu -2.62 0.23 13.03; Cu 3.39 0.23 13.03; Cu 0.39 -3.62 13.03; Al 2.49 2.62 -13.14; Cu 0.39 4.07 13.03; Al -3.52 2.62 -13.14; Al 5.52 1.76 12.62; Al -6.52 -1.22 -13.14"}, "run_times": ["relaxations with the learned potential PET-MAD, which propose the guest's sites, 3 runs (96 to 168 atoms): 96 to 305 s each on 16 vCPUs (AMD EPYC, Intel Xeon).", "r²SCAN relaxation, 30 runs (96 to 168 atoms): 84 to 1,036 s each on 8 vCPUs (AMD EPYC, Intel Xeon).", "r²SCAN single point, with a search for lower electronic states, in the DFT code, 2 runs (96 atoms): 333 to 375 s each on 8 vCPUs (AMD EPYC).", "PBEsol stresses of the perfect crystal, for its lattice, in the DFT code (6 atoms): 51 s on 16 vCPUs (AMD EPYC).", "PBEsol single point, with a search for lower electronic states, in the DFT code, 2 runs (96 atoms): 110 to 158 s each on 8 vCPUs (AMD EPYC).", "RPBE stresses of the perfect crystal, for its lattice, in the DFT code (6 atoms): 49 s on 16 vCPUs (AMD EPYC).", "RPBE single point, with a search for lower electronic states, in the DFT code, 2 runs (96 atoms): 114 to 138 s each on 8 vCPUs (AMD EPYC).", "r²SCAN single point, with a search for lower electronic states, in the DFT code, 4 runs (168 atoms): 26 to 44 s each on one H200.", "r²SCAN single point, with a search for lower electronic states, in the DFT code, 2 runs (168 atoms): 41 to 42 s each on one H100.", "PBEsol single point, with a search for lower electronic states, in the DFT code (168 atoms): 18 s on one H100.", "PBEsol single point, with a search for lower electronic states, in the DFT code, 4 runs (168 atoms): 16 to 25 s each on one H200.", "RPBE single point, with a search for lower electronic states, in the DFT code, 3 runs (168 atoms): 18 to 35 s each on one H200.", "RPBE single point, with a search for lower electronic states, in the DFT code, 2 runs (168 atoms): 24 to 26 s each on one H100."]}